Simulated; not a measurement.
{"material": "amorphous Mo₇₈Hf₂₂", "family": "amorphous metals", "design": {"base": "Mo", "second": "Hf", "second_percent": 22, "third": null, "third_percent": 0, "fourth": null, "fourth_percent": 0}, "nominal_atomic_percent": {"Hf": 22.0, "Mo": 78.0}, "method": "One cell of this glass, which learned potentials quenched from the melt and DFT then relaxed. One cell's values scatter about the glass's. So fast a quench leaves more disorder than a real glass has, and the composition may really crystallise or unmix. VASP then calculated the cells in r²SCAN at one k-point, without spin. A cell counts as relaxed if no force is over 0.15 eV/Å. For the moduli, our DFT code relaxed the atoms of this cell further, to a tolerance of 0.01 eV/Å, in r²SCAN at one k-point, at VASP's volume and with spin treated as in VASP. No atom moved by more than 0.03 Å. Our DFT code then relaxed the atoms again under each of six strains, at ±1%. A cell gives no moduli if an atom then moves by over 0.15 Å. One k-point is coarse for a metal, so a finer mesh could move the moduli either way. The moduli are Voigt's averages, an upper bound. Neighbours are counted within the mean of their solid-angle shells, and their means are over the atoms. The mean bond length averages each kind of bond's median. The formation energy is from the elements' crystals and molecules, whose runs had their own cutoff and k-meshes, with no correction.", "check_against_measurements": {"summary": "Against measurements on amorphous metals, this method's mean error, and its root-mean-square error in a change, were: density 3% high and 9% (31 cases); Young's modulus 9% low and 17% (58 cases, and 2 with no value). Over amorphous materials of all sorts, they were 1% high and 2% for 50 bond lengths, and 1% high and 13% for 53 coordination numbers. No formation energy or thermal conductivity was compared. Magnetisations were compared almost only for alloys rich in Fe, Co and Ni. The spins start parallel, so a dilute alloy can keep a moment here and really be no ferromagnet, as Co₄₅Y₅₅ did, with 0.12 T. Moduli for which DFT relaxed the atoms under strain, as here, weren't compared with measurements. In those that were, a learned potential proposed how the atoms shift, which relaxes them less fully, and so gives stiffer values. So this record's method is probably further below measured moduli, on average, than that comparison shows.", "properties": {"density": {"bar": "missed, with an error in a change of 9%, against a bar of 5.5% and 80% for predicting no change", "least_change_taken_as_resolved": "10%"}, "Young's modulus": {"bar": "unchecked", "least_change_taken_as_resolved": "22%"}}}, "atoms_in_the_cell": {"Hf": 22, "Mo": 78}, "density_g_per_cm3": 10.971, "youngs_modulus_gpa": 124.801, "mean_coordination": 12.86, "mean_bond_length_angstrom": 2.944, "formation_energy_ev_per_atom": 0.198, "bulk_modulus_gpa": 199.526, "shear_modulus_gpa": 44.708, "failures": [], "structure_from_the_learned_potential": {"cubic_cell_side_angstrom": 11.987, "positions_angstrom": {"Hf": [[7.627, 1.458, 6.786], [4.857, 3.131, 6.2], [9.56, 5.364, 9.813], [7.076, 4.839, 7.455], [3.441, 7.547, 4.273], [3.277, 11.672, 2.856], [2.116, 10.763, 0.005], [8.911, 3.825, 0.22], [10.033, 0.242, 8.874], [10.635, 0.526, 2.758], [6.486, 8.964, 10.431], [1.948, 6.736, 0.334], [4.204, 11.723, 10.038], [3.621, 10.355, 5.38], [2.515, 3.745, 0.96], [5.582, 9.855, 3.212], [9.498, 7.815, 2.631], [6.662, 1.316, 11.554], [5.768, 3.983, 1.343], [0.43, 1.767, 7.36], [2.162, 6.448, 9.101], [0.597, 7.508, 3.171]], "Mo": [[0.957, 6.416, 6.027], [6.519, 10.61, 6.026], [2.13, 4.015, 7.049], [0.624, 10.392, 2.519], [11.259, 9.842, 10.279], [7.153, 11.281, 8.761], [7.22, 6.59, 9.47], [8.001, 9.3, 4.361], [3.887, 1.258, 0.668], [2.537, 4.602, 4.49], [2.886, 8.985, 1.93], [9.461, 0.991, 11.914], [1.035, 11.965, 9.465], [5.873, 2.106, 8.841], [11.626, 10.595, 7.266], [10.305, 8.262, 5.708], [1.675, 1.745, 11.133], [3.743, 8.661, 10.815], [0.481, 4.796, 2.68], [4.808, 9.699, 8.048], [8.232, 2.049, 2.033], [5.604, 7.931, 5.799], [8.36, 2.414, 9.571], [9.868, 3.193, 7.695], [7.478, 6.355, 0.331], [5.377, 0.616, 4.745], [0.812, 11.899, 4.871], [4.474, 4.57, 8.758], [10.01, 3.266, 3.387], [10.024, 10.199, 1.109], [4.814, 0.291, 7.24], [9.048, 10.716, 6.626], [2.245, 11.288, 7.44], [5.816, 0.907, 2.302], [7.496, 8.362, 7.345], [8.14, 5.106, 2.783], [9.31, 7.989, 11.496], [7.99, 6.698, 5.078], [3.653, 5.755, 2.389], [6.715, 4.239, 10.46], [2.743, 8.286, 7.042], [11.906, 4.797, 8.37], [7.848, 11.362, 1.769], [4.311, 2.87, 10.798], [4.977, 7.25, 8.55], [10.306, 1.098, 5.684], [11.645, 7.196, 10.513], [3.956, 2.659, 3.331], [8.065, 0.23, 4.208], [4.578, 5.825, 11.099], [10.563, 10.36, 4.382], [11.108, 2.548, 10.162], [11.456, 2.67, 1.139], [1.348, 1.14, 1.951], [0.006, 8.729, 0.633], [10.516, 5.841, 4.235], [6.852, 2.839, 4.022], [4.903, 7.644, 0.966], [10.733, 5.972, 1.087], [0.9, 9.256, 5.467], [8.402, 10.824, 10.992], [11.534, 4.015, 5.669], [11.639, 11.931, 11.919], [6.446, 7.058, 3.007], [1.983, 3.91, 9.871], [9.867, 6.087, 7.016], [1.847, 9.298, 9.382], [2.81, 1.415, 5.466], [3.135, 1.922, 8.396], [9.41, 8.96, 8.833], [5.528, 5.17, 4.343], [11.735, 7.78, 7.975], [0.032, 4.631, 11.414], [0.675, 2.419, 4.064], [3.911, 5.858, 6.555], [7.392, 8.94, 1.197], [5.174, 10.696, 0.543], [8.651, 3.981, 5.428]]}}, "structure_relaxed_by_dft": {"cubic_cell_side_angstrom": 11.998, "positions_angstrom": {"Hf": [[7.596, 1.47, 6.767], [4.721, 3.11, 6.237], [9.631, 5.421, 9.848], [7.116, 4.779, 7.334], [3.422, 7.58, 4.272], [3.312, 11.642, 2.875], [2.142, 10.782, 0.002], [8.978, 3.807, 0.3], [9.978, 0.219, 8.867], [10.678, 0.57, 2.76], [6.515, 8.964, 10.402], [1.965, 6.777, 0.307], [4.237, 11.732, 10.082], [3.609, 10.326, 5.435], [2.611, 3.807, 0.856], [5.603, 9.856, 3.224], [9.475, 7.858, 2.569], [6.686, 1.367, 11.606], [5.816, 4.037, 1.358], [0.363, 1.707, 7.347], [2.172, 6.376, 9.114], [0.559, 7.438, 3.219]], "Mo": [[0.959, 6.444, 6.075], [6.521, 10.606, 6.03], [2.065, 3.98, 7.063], [0.66, 10.345, 2.554], [11.195, 9.905, 10.291], [7.136, 11.359, 8.786], [7.291, 6.568, 9.404], [8.028, 9.317, 4.341], [3.897, 1.277, 0.68], [2.414, 4.668, 4.509], [2.877, 8.999, 1.925], [9.45, 0.991, 11.963], [0.991, 11.925, 9.483], [5.902, 2.108, 8.863], [11.626, 10.56, 7.236], [10.305, 8.241, 5.676], [1.648, 1.713, 11.181], [3.76, 8.696, 10.781], [0.639, 4.821, 2.524], [4.849, 9.697, 8.069], [8.221, 2.156, 2.334], [5.582, 7.912, 5.838], [8.394, 2.419, 9.611], [9.832, 3.194, 7.685], [7.566, 6.362, 0.328], [5.32, 0.605, 4.788], [0.788, 11.832, 4.832], [4.526, 4.556, 8.772], [10.332, 3.44, 3.22], [10.101, 10.221, 1.132], [4.769, 0.265, 7.32], [9.043, 10.739, 6.613], [2.188, 11.239, 7.454], [5.887, 0.937, 2.312], [7.495, 8.328, 7.349], [8.169, 5.138, 2.78], [9.327, 8.049, 11.475], [7.954, 6.683, 5.047], [3.632, 5.801, 2.403], [6.806, 4.288, 10.472], [2.766, 8.271, 7.137], [11.905, 4.774, 8.348], [7.945, 11.415, 1.816], [4.337, 2.899, 10.823], [5.033, 7.229, 8.569], [10.279, 1.081, 5.65], [11.713, 7.206, 10.509], [3.894, 2.691, 3.35], [8.025, 0.298, 4.253], [4.537, 5.784, 11.141], [10.477, 10.382, 4.334], [11.113, 2.493, 10.167], [11.611, 2.66, 1.07], [1.419, 1.157, 1.978], [0.032, 8.725, 0.635], [10.479, 5.874, 4.253], [6.6, 2.958, 4.153], [4.913, 7.626, 0.914], [10.767, 6.007, 1.045], [0.896, 9.243, 5.436], [8.403, 10.883, 10.999], [11.503, 3.984, 5.713], [11.635, 11.959, 11.972], [6.454, 7.088, 2.984], [1.983, 3.799, 9.848], [9.812, 6.114, 7.041], [1.842, 9.272, 9.457], [2.753, 1.361, 5.446], [3.085, 1.89, 8.466], [9.451, 8.894, 8.816], [5.371, 5.224, 4.315], [11.781, 7.803, 7.972], [0.075, 4.678, 11.42], [0.682, 2.412, 4.116], [3.867, 5.846, 6.595], [7.383, 8.992, 1.144], [5.203, 10.701, 0.567], [8.737, 3.849, 5.241]]}}, "run_times": ["tight r²SCAN relaxation in our DFT code, 6 runs (100 atoms): 32 to 46 s each on 16 vCPUs (AMD EPYC).", "r²SCAN relaxations in our DFT code at a strain of each sign, 31 runs (100 atoms): 76 to 210 s each on 16 vCPUs (AMD EPYC, Intel Xeon)."]}